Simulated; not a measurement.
{"molecule": "IrO2(OH)2", "what": "How dihydroxodioxoiridium ionises, takes up an electron and breaks into ions, in the gas", "formula": "H2IrO4", "ligands": {"OH": "hydroxo"}, "about": "Each species is calculated as one molecule in vacuum, in its lowest form found. Molecules are chosen to fill series, and some have never been made.", "series": ["The ions of MO2(OH)2, in the gas", "The ions of IrO2X2, in the gas", "The ions of IrOₙ(OH)2, in the gas", "The ions of IrO2(OH)ₙ, in the gas", "Ions by the loss of O from MO2(OH)2, in the gas", "Ions by the loss of O from IrO2X2, in the gas", "Ions by the loss of O from IrO2(OH)ₙ, in the gas", "Ions by the loss of OH from MO2(OH)2, in the gas", "Ions by the loss of X from IrO2X2, in the gas", "Ions by the loss of OH from IrOₙ(OH)2, in the gas"], "method": {"program": "PySCF 2.15.1, with density fitting. Our own code converges most of its orbitals, by direct minimisation, moves the atoms, and does some of its sums in a faster order.", "structures": "Relaxed in ωB97X-D3(BJ) and def2-TZVP (def2-SVP on C and H past 12 atoms), with core potentials beyond Kr, and with diffuse s and p functions for an anion. Differences of its forces gave the harmonic vibrations. Hirshfeld's charges and spins rest on spherical, spin-restricted Hartree–Fock atoms in their ground configurations, with fractional fillings.", "search": "A neutral's shapes, conformers and spins were searched with the learned potential OrbMol-v2, and then with DFT. Each ion was relaxed in its likely spins, first in def2-SVP, from the neutral's structure, from forms that the potential proposed and, with up to 8 atoms, from stretched and bent ones. It's the lowest form that any start reached, even if its bonds changed. Other isomers weren't searched for, and may lie lower.", "energies": "Differences of single points on those structures, with all electrons and scalar relativity (X2C), in x2c-TZVPPall with diffuse s, p and d functions (on H, x2c-TZVPall with a diffuse s). Each electronic state is the lowest found in ωB97X-D3(BJ), and the other methods start from it. Open shells are unrestricted, and so is a singlet where that was found to lower it. The main method is ωB97M-V, whose VV10 term is added after convergence, and B2GP-PLYP is a double hybrid. Each species has the spin that is lowest in ωB97M-V, unless all three other functionals put another lower. PBE0, and r²SCAN more so, tend to spread a hole or an extra electron too widely, which makes such ions too stable. An anion counts only if it holds its electron, in ωB97M-V and at its own structure, since the energy of one that doesn't depends on the basis.", "CCSD(T)": "On BHandHLYP's determinant of the same state, in x2c-QZVPPall with diffuse s to f functions (on H, x2c-TZVPPall with diffuse s and p). The empty orbitals are cut to the natural ones with fillings over about 10⁻⁴, and MP2 adds the rest. The valence is correlated, with the outer core of groups 1 to 12 and the filled d shell of groups 13 and 14. It isn't extrapolated to a complete basis.", "shared_terms": "Every method's value includes the same spin–orbit shift, from two-component X2C with Boettger's screening, in a split-valence basis, with 30% exact and 70% non-collinear Slater exchange, whose spin part is scaled where a transition metal's spin would otherwise change. In tests that scaling itself lowered a state by up to 0.14 eV (2% of an ionisation energy), and which states had it isn't recorded. The shift can also miss much of a degenerate level's lowering, which matters most in small radicals of heavy metals. Adiabatic values and thresholds are for 0 K, with the same unscaled zero-point energies. Vertical ones have none. An affinity is positive where the anion lies below the neutral.", "neutrals_whose_search_was_refined_in_PBE0-D3(BJ)_in_dft": ["OH"]}, "checks_against_measurements": ["On 24 measured vertical ionisation energies of transition metals' compounds (d⁰ and d¹⁰ halides and oxides, metallocenes and two carbonyls), ωB97M-V is off by a mean of 0.22 eV (2.3%), which passes the limit of 5% that was set beforehand, as do its trends. It had no case like this one, so this counts as unchecked.", "On 23 measured adiabatic ionisation energies of transition metals' compounds (small oxides, carbonyls, Cp compounds and three monofluorides), ωB97M-V is off by a mean of 0.22 eV (2.9%), which passes the limit of 5% that was set beforehand, as do its trends. It had no case like this one, so this counts as unchecked.", "On 36 measured adiabatic electron affinities of transition metals' compounds (mostly oxides and carbonyls, with only two halides), ωB97M-V is off by a mean of 0.20 eV (9.8%), which passes the limit of 12% that was set beforehand, as do its trends. It had no case like this one, so this counts as unchecked.", "On 14 measured vertical detachment energies (two thirds of them of metal halides' closed-shell anions), ωB97M-V is off by a mean of 0.13 eV (2.7%), but that is too few to judge. It gave no value for 1 more. Its mean signed error is -2.0%, and its largest is 0.22 eV. Its differences between related molecules are 17% off, and 5 of the 5 that are clearly not zero have the right sign. The other methods' mean errors are PBE0-D3(BJ) 11.1% on 14, r²SCAN-D4 15.0% on 14, B2GP-PLYP-D3(BJ) 5.4% on 14, CCSD(T) 1.2% on 14.", "On 16 measured thresholds of dissociative ionisation (of halomethanes, three hydrides and three carbonyls), ωB97M-V is off by a mean of 0.25 eV (2.1%), which passes the limit of 3% that was set beforehand, as do its trends. It had no case like this one, so this counts as unchecked.", "Vertical affinities and the other thresholds have no check of their own."], "check_of_the_search": "120 of these molecules, of up to 25 atoms, were drawn at random and calculated again from other starts, with twice the search. Of 63 main-group ones, 59 kept their ionisation energies and adiabatic affinity within 0.05 eV (about 0.5% of an ionisation energy), and in 1 a value changed by over 0.2 eV or only one search found the ion. Of 57 with a transition metal, 54 kept their ionisation energies and adiabatic affinity within 0.05 eV (about 0.5% of an ionisation energy), and in none a value changed by over 0.2 eV or only one search found the ion.", "check_in_a_second_code": "Psi4 1.11 repeated ωB97M-V's single points for 56 small molecules drawn at random, from its own first guess and with no search for the electronic state. Of 99 adiabatic ionisation energies and affinities, 88 agree within 0.02 eV (about 0.2% of an ionisation energy, or 1% of an affinity), and 9 differ by over 0.1 eV. In 8 of those Psi4's total energies are the higher, as they would be if it stopped in a higher state. The median difference is 0.3 meV. ", "doubts": ["Some of these results are doubtful; see the notes after them."], "ionisation": {"vertical_ionisation_energy": {"eV": {"ωB97M-V": 9.86, "PBE0-D3(BJ)": 9.67, "r²SCAN-D4": 9.27, "B2GP-PLYP-D3(BJ)": 8.81, "CCSD(T)": 9.21}, "agreement": "They agree on its sign, and span 1.05 eV (11% of ωB97M-V's).", "of_which_eV": {"spin–orbit": 0.01}}, "adiabatic_ionisation_energy": {"eV": {"ωB97M-V": 9.56, "PBE0-D3(BJ)": 9.41, "r²SCAN-D4": 9.16, "B2GP-PLYP-D3(BJ)": 8.86, "CCSD(T)": 9.2}, "agreement": "They agree on its sign, and span 0.70 eV (7% of ωB97M-V's).", "of_which_eV": {"zero-point": 0.04, "spin–orbit": 0.0}}, "the_ion's_relaxation_from_the_neutral's_structure_in_ωB97M-V_eV": -0.34, "the_orbital_that_is_emptied_in_ωB97M-V": {"percent_on": {"O 2p": 60, "Ir 5d": 40}, "rms_radius_Å": 1.6, "without_that_electron_it_is_a": "singlet"}}, "attachment": {"vertical_electron_affinity": {"eV": {"ωB97M-V": 2.09, "PBE0-D3(BJ)": 1.85, "r²SCAN-D4": 1.55, "B2GP-PLYP-D3(BJ)": 1.87, "CCSD(T)": 1.93}, "agreement": "They agree on its sign, and span 0.54 eV (26% of ωB97M-V's).", "of_which_eV": {"spin–orbit": 0.1}}, "adiabatic_electron_affinity": {"eV": {"ωB97M-V": 2.99, "PBE0-D3(BJ)": 2.81, "r²SCAN-D4": 2.69, "B2GP-PLYP-D3(BJ)": 3.34, "CCSD(T)": 3.34}, "agreement": "They agree on its sign, and span 0.65 eV (22% of ωB97M-V's).", "of_which_eV": {"zero-point": 0.08, "spin–orbit": -0.11}}, "anion's_vertical_detachment_energy": {"eV": {"ωB97M-V": 5.2, "PBE0-D3(BJ)": 4.77, "r²SCAN-D4": 4.42, "B2GP-PLYP-D3(BJ)": 6.14, "CCSD(T)": 5.37}, "agreement": "They agree on its sign, and span 1.72 eV (33% of ωB97M-V's).", "of_which_eV": {"spin–orbit": 0.0}}, "the_ion's_relaxation_from_the_neutral's_structure_in_ωB97M-V_eV": -1.02, "the_extra_electron's_orbital_in_the_relaxed_anion_in_ωB97M-V": {"percent_on": {"O 2p": 91, "Ir 5d": 7}, "rms_radius_Å": 1.9, "without_that_electron_it_is_a": "doublet"}}, "breaking": {"a_threshold_is": "The least energy that an electron has to bring, for two parts at rest in their lowest forms. An ion can appear later than that, since no barrier or rate of breaking is calculated, and attachment happens only at the molecule's resonances, which aren't calculated either. A negative threshold means that the step gives out energy. To break a bond into neutrals or an ion pair, an electron usually has to excite the molecule first, which can take several eV more than the energy given. Only the breaks that are listed were calculated, and another, such as one within a ligand or the loss of H2 or HX, may need less.", "breaks": [{"parts": [{"species": "IrO(OH)2", "name": "dihydroxooxoiridium", "spins": {"IrO(OH)2": "doublet", "IrO(OH)2⁺": "singlet", "IrO(OH)2⁻": "singlet"}, "in_ωB97M-V_eV": {"adiabatic ionisation energy": 9.33, "adiabatic electron affinity": 1.85}}, {"species": "O", "name": "oxygen atom", "spins": {"O": "triplet", "O⁺": "quartet", "O⁻": "doublet"}, "in_ωB97M-V_eV": {"adiabatic ionisation energy": 13.79, "adiabatic electron affinity": 1.47}}], "thresholds": [{"bond dissociation energy at 0 K": "IrO2(OH)2 → IrO(OH)2 + O", "eV": {"ωB97M-V": 2.94, "PBE0-D3(BJ)": 3.14, "r²SCAN-D4": 3.69, "B2GP-PLYP-D3(BJ)": 3.27, "CCSD(T)": 3.23}, "agreement": "They agree on its sign, and span 0.75 eV (26% of ωB97M-V's).", "of_which_eV": {"zero-point": -0.09, "spin–orbit": 0.09}}, {"dissociative ionisation": "e⁻ + IrO2(OH)2 → IrO(OH)2⁺ + O + 2 e⁻", "eV": {"ωB97M-V": 12.27, "PBE0-D3(BJ)": 12.43, "r²SCAN-D4": 12.83, "B2GP-PLYP-D3(BJ)": 12.31, "CCSD(T)": 12.4}, "agreement": "They agree on its sign, and span 0.56 eV (5% of ωB97M-V's).", "of_which_eV": {"zero-point": -0.11, "spin–orbit": 0.01}, "dissociation_energy_of_IrO2(OH)2⁺_into_these_in_ωB97M-V_eV": 2.72}, {"dissociative ionisation": "e⁻ + IrO2(OH)2 → IrO(OH)2 + O⁺ + 2 e⁻", "eV": {"ωB97M-V": 16.72, "PBE0-D3(BJ)": 16.97, "r²SCAN-D4": 17.38, "B2GP-PLYP-D3(BJ)": 16.91, "CCSD(T)": 16.73}, "agreement": "They agree on its sign, and span 0.66 eV (4% of ωB97M-V's).", "of_which_eV": {"zero-point": -0.09, "spin–orbit": 0.09}, "dissociation_energy_of_IrO2(OH)2⁺_into_these_in_ωB97M-V_eV": 7.17}, {"dissociative attachment": "e⁻ + IrO2(OH)2 → IrO(OH)2⁻ + O", "eV": {"ωB97M-V": 1.09, "PBE0-D3(BJ)": 1.53, "r²SCAN-D4": 2.17, "B2GP-PLYP-D3(BJ)": 1.54, "CCSD(T)": 1.3}, "agreement": "They agree on its sign, and span 1.08 eV (99% of ωB97M-V's).", "of_which_eV": {"zero-point": -0.12, "spin–orbit": -0.01}, "dissociation_energy_of_IrO2(OH)2⁻_into_these_in_ωB97M-V_eV": 4.08}, {"dissociative attachment": "e⁻ + IrO2(OH)2 → IrO(OH)2 + O⁻", "eV": {"ωB97M-V": 1.47, "PBE0-D3(BJ)": 1.77, "r²SCAN-D4": 2.2, "B2GP-PLYP-D3(BJ)": 1.89, "CCSD(T)": 1.83}, "agreement": "They agree on its sign, and span 0.73 eV (50% of ωB97M-V's).", "of_which_eV": {"zero-point": -0.09, "spin–orbit": 0.09}, "dissociation_energy_of_IrO2(OH)2⁻_into_these_in_ωB97M-V_eV": 4.46}, {"ion pair": "e⁻ + IrO2(OH)2 → IrO(OH)2⁺ + O⁻ + e⁻", "eV": {"ωB97M-V": 10.8, "PBE0-D3(BJ)": 11.06, "r²SCAN-D4": 11.34, "B2GP-PLYP-D3(BJ)": 10.94, "CCSD(T)": 11.0}, "agreement": "They agree on its sign, and span 0.54 eV (5% of ωB97M-V's).", "of_which_eV": {"zero-point": -0.11, "spin–orbit": 0.01}}]}, {"parts": [{"species": "IrO2(OH)", "name": "hydroxodioxoiridium", "spins": {"IrO2(OH)": "singlet", "IrO2(OH)⁺": "doublet", "IrO2(OH)⁻": "doublet"}, "in_ωB97M-V_eV": {"adiabatic ionisation energy": 10.35, "adiabatic electron affinity": 2.36}}, {"species": "OH", "name": "hydroxyl radical", "spins": {"OH": "doublet", "OH⁺": "triplet", "OH⁻": "singlet"}, "in_ωB97M-V_eV": {"adiabatic ionisation energy": 12.98, "adiabatic electron affinity": 1.7}}], "thresholds": [{"bond dissociation energy at 0 K": "IrO2(OH)2 → IrO2(OH) + OH", "eV": {"ωB97M-V": 1.6, "PBE0-D3(BJ)": 1.72, "r²SCAN-D4": 1.93, "B2GP-PLYP-D3(BJ)": 1.35, "CCSD(T)": 1.46}, "agreement": "They agree on its sign, and span 0.58 eV (36% of ωB97M-V's).", "of_which_eV": {"zero-point": -0.16, "spin–orbit": 0.07}}, {"dissociative ionisation": "e⁻ + IrO2(OH)2 → IrO2(OH)⁺ + OH + 2 e⁻", "eV": {"ωB97M-V": 11.96, "PBE0-D3(BJ)": 11.94, "r²SCAN-D4": 11.94, "B2GP-PLYP-D3(BJ)": 12.31, "CCSD(T)": 11.81}, "agreement": "They agree on its sign, and span 0.50 eV (4% of ωB97M-V's).", "of_which_eV": {"zero-point": -0.21, "spin–orbit": -0.01}, "dissociation_energy_of_IrO2(OH)2⁺_into_these_in_ωB97M-V_eV": 2.4}, {"dissociative ionisation": "e⁻ + IrO2(OH)2 → IrO2(OH) + OH⁺ + 2 e⁻", "eV": {"ωB97M-V": 14.58, "PBE0-D3(BJ)": 14.68, "r²SCAN-D4": 14.93, "B2GP-PLYP-D3(BJ)": 14.28, "CCSD(T)": 14.38}, "agreement": "They agree on its sign, and span 0.65 eV (4% of ωB97M-V's).", "of_which_eV": {"zero-point": -0.2, "spin–orbit": 0.07}, "dissociation_energy_of_IrO2(OH)2⁺_into_these_in_ωB97M-V_eV": 5.02}, {"dissociative attachment": "e⁻ + IrO2(OH)2 → IrO2(OH)⁻ + OH", "eV": {"ωB97M-V": -0.76, "PBE0-D3(BJ)": -0.53, "r²SCAN-D4": -0.18, "B2GP-PLYP-D3(BJ)": -0.61, "CCSD(T)": -0.63}, "agreement": "They agree on its sign, and span 0.58 eV (76% of ωB97M-V's).", "of_which_eV": {"zero-point": -0.19, "spin–orbit": 0.08}, "dissociation_energy_of_IrO2(OH)2⁻_into_these_in_ωB97M-V_eV": 2.24}, {"dissociative attachment": "e⁻ + IrO2(OH)2 → IrO2(OH) + OH⁻", "eV": {"ωB97M-V": -0.1, "PBE0-D3(BJ)": 0.14, "r²SCAN-D4": 0.32, "B2GP-PLYP-D3(BJ)": -0.38, "CCSD(T)": -0.32}, "agreement": "They disagree on its sign, and span 0.70 eV (700% of ωB97M-V's).", "of_which_eV": {"zero-point": -0.15, "spin–orbit": 0.07}, "dissociation_energy_of_IrO2(OH)2⁻_into_these_in_ωB97M-V_eV": 2.89}, {"ion pair": "e⁻ + IrO2(OH)2 → IrO2(OH)⁺ + OH⁻ + e⁻", "eV": {"ωB97M-V": 10.25, "PBE0-D3(BJ)": 10.36, "r²SCAN-D4": 10.32, "B2GP-PLYP-D3(BJ)": 10.57, "CCSD(T)": 10.03}, "agreement": "They agree on its sign, and span 0.54 eV (5% of ωB97M-V's).", "of_which_eV": {"zero-point": -0.2, "spin–orbit": -0.01}}]}], "notes": ["In ωB97M-V the lowest dissociative ionisation here is e⁻ + IrO2(OH)2 → IrO2(OH)⁺ + OH + 2 e⁻, at 11.96 eV. It's the lowest in the other methods too.", "In ωB97M-V the lowest dissociative attachment here is e⁻ + IrO2(OH)2 → IrO2(OH)⁻ + OH, at -0.76 eV. It's the lowest in the other methods too."]}, "structures": [{"species": "IrO2(OH)2", "spin": "doublet", "⟨S²⟩_in_ωB97M-V": 0.78, "spins_relaxed": ["doublet", "quartet"], "starts_relaxed": {"by the learned potential": 38, "by DFT": 11}, "in_ωB97X-D3(BJ)": {"parts": [{"part": "Ir", "count": 1, "Hirshfeld_charge_e": 0.72, "Hirshfeld_spin": 0.39}, {"part": "O", "count": 2, "distances_Å": {"Ir–O": 1.702}, "Hirshfeld_charge_e": -0.25, "Hirshfeld_spin": 0.31}, {"part": "OH", "count": 1, "distances_Å": {"Ir–O": 1.907}, "Hirshfeld_charge_e": -0.1, "Hirshfeld_spin": 0.0}, {"part": "OH", "count": 1, "distances_Å": {"Ir–O": 1.885}, "Hirshfeld_charge_e": -0.11, "Hirshfeld_spin": -0.01}], "angles_degrees": {"O–Ir–O": [79, 114, 116]}, "zero_point_energy_eV": 0.949, "harmonic_wavenumbers_cm⁻¹": "111 171 179 287 356 462 611 660 716 911 1026 1065 1173 3736 3847", "atoms_Å": "Ir 0.000 0.000 0.000; O 0.203 -1.679 0.197; O -0.937 0.483 -1.337; O -0.430 0.922 1.613; H -1.313 0.675 1.912; O 1.571 1.011 0.251; H 1.450 1.527 1.065"}}, {"species": "IrO2(OH)2⁺", "spin": "singlet", "spins_relaxed": ["singlet", "triplet"], "starts_relaxed": {"by the learned potential": 32, "by DFT": 15}, "in_ωB97X-D3(BJ)": {"parts": [{"part": "Ir", "count": 1, "Hirshfeld_charge_e": 1.0}, {"part": "O", "count": 2, "distances_Å": {"Ir–O": 1.659}, "Hirshfeld_charge_e": -0.07}, {"part": "OH", "count": 1, "distances_Å": {"Ir–O": 1.853}, "Hirshfeld_charge_e": 0.07}, {"part": "OH", "count": 1, "distances_Å": {"Ir–O": 1.839}, "Hirshfeld_charge_e": 0.08}], "angles_degrees": {"O–Ir–O": [82, 110, 111, 124]}, "zero_point_energy_eV": 0.991, "harmonic_wavenumbers_cm⁻¹": "228 254 282 287 347 583 674 747 773 1065 1102 1115 1180 3633 3720", "atoms_Å": "Ir 0.000 0.000 0.000; O 0.288 -1.616 0.243; O -0.874 0.614 -1.270; O -0.434 0.852 1.587; H -1.318 0.617 1.922; O 1.558 0.954 0.210; H 1.528 1.491 1.030"}}, {"species": "IrO2(OH)2⁻", "spin": "singlet", "spins_relaxed": ["singlet", "triplet", "quintet"], "electronic_energies_of_other_low_spins_over_this_one_eV": {"triplet": {"ωB97M-V": 0.19, "PBE0-D3(BJ)": 0.14, "r²SCAN-D4": 0.09, "B2GP-PLYP-D3(BJ)": 0.68}}, "starts_relaxed": {"by the learned potential": 84, "by DFT": 25}, "in_ωB97X-D3(BJ)": {"parts": [{"part": "Ir", "count": 1, "Hirshfeld_charge_e": 0.38}, {"part": "O", "count": 2, "distances_Å": {"Ir–O": 1.7}, "Hirshfeld_charge_e": -0.34}, {"part": "OH", "count": 2, "distances_Å": {"Ir–O": 2.008}, "Hirshfeld_charge_e": -0.35}], "angles_degrees": {"O–Ir–O": [90, 179, 180]}, "zero_point_energy_eV": 0.868, "harmonic_wavenumbers_cm⁻¹": "39 94 148 173 218 275 378 533 538 908 955 989 1034 3864 3864", "atoms_Å": "Ir 0.000 0.000 0.000; O 0.668 -1.263 0.920; O -0.685 1.236 -0.944; O -1.683 -0.096 1.091; H -2.258 -0.743 0.674; O 1.685 0.099 -1.087; H 2.259 0.745 -0.666"}}], "notes_on_the_results": {"doubts": ["ωB97M-V is 0.65 eV from CCSD(T) for the vertical ionisation energy (and over 0.35 eV for the adiabatic electron affinity, the adiabatic ionisation energy and 1 threshold), so the main value is unsure.", "CCSD(T) is unsure, since its triples move it by 0.76 eV for e⁻ + IrO2(OH)2 → IrO(OH)2 + O⁺ + 2 e⁻ (and over 0.6 eV for the vertical ionisation energy and 2 more thresholds).", "The double hybrid lies 0.94 eV outside the other functionals' range for the anion's vertical detachment energy. Either side may be wrong, as where one determinant describes a species badly.", "The triplet of IrO(OH)2⁻ lies too close to its singlet to be sure of its spin.", "In the reference determinant of B2GP-PLYP-D3(BJ), IrO2(OH)⁺ is a mixture of spins (⟨S²⟩ is 0.99, against 0.75 for a pure doublet), which makes B2GP-PLYP-D3(BJ) less sure.", "In ωB97M-V, IrO2(OH)2 at the anion's structure is a mixture of spins (⟨S²⟩ is 0.94, against 0.75 for a pure doublet), and no energy is corrected for that."]}, "run_times": ["search over shapes, conformers and spins, with the learned potential OrbMol-v2, 3 runs (5 to 7 atoms): 21 to 41 s each on 4 vCPUs (AMD EPYC).", "ωB97X-D3(BJ) relaxations of a neutral species, with its vibrations, and its single points in four functionals and with spin–orbit coupling, and its ions at that structure, its Hartree–Fock orbitals and its dipole in small fields, in PySCF (7 atoms): 867 s on 8 vCPUs (AMD EPYC).", "CCSD(T) in a quadruple-zeta basis, in PySCF, 18 runs (5 to 7 atoms): 119 to 2,609 s each on 16 vCPUs (AMD EPYC).", "search over the ions' shapes, conformers and spins, with the learned potential OrbMol-v2, 3 runs (5 to 7 atoms): 33 to 74 s each on 4 vCPUs (AMD EPYC).", "ωB97X-D3(BJ) relaxations of a cation, with its vibrations, and its single points in four functionals and with spin–orbit coupling, in PySCF (7 atoms): 909 s on 8 vCPUs (AMD EPYC).", "ωB97X-D3(BJ) relaxations of an anion, with its vibrations, and its single points in four functionals and with spin–orbit coupling, in PySCF (7 atoms): 1,658 s on 8 vCPUs (AMD EPYC).", "ωB97X-D3(BJ) relaxations of a neutral species, with its vibrations, and its single points in four functionals and with spin–orbit coupling, and its ions at that structure, its Hartree–Fock orbitals and its dipole in small fields, in PySCF, 4 runs (1 to 6 atoms): 21 to 1,235 s each on 4 vCPUs (AMD EPYC, Intel Xeon).", "ωB97X-D3(BJ) relaxations of a cation, with its vibrations, and its single points in four functionals and with spin–orbit coupling, in PySCF, 4 runs (1 to 6 atoms): 7 to 1,044 s each on 4 vCPUs (AMD EPYC, Intel Xeon).", "ωB97X-D3(BJ) relaxations of an anion, with its vibrations, and its single points in four functionals and with spin–orbit coupling, in PySCF, 4 runs (1 to 6 atoms): 10 to 1,302 s each on 4 vCPUs (AMD EPYC, Intel Xeon).", "CCSD(T) in a quadruple-zeta basis, in PySCF, 6 runs (1 to 2 atoms): 5 to 10 s each on 4 vCPUs (AMD EPYC).", "a repeat of two charges' ωB97M-V single points, for the orbital between them, in PySCF (7 atoms): 51 s on 8 vCPUs (Intel Xeon)."]}